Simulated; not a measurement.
{"formula": "Ti8GeSb2", "space_group": "C2/m", "property": "magnetic ground state among collinear orders", "method": {"name": "r²SCAN", "program": "dft", "known_error": "On metals with no moment on V to Ni or in an f shell in our tests, it told rightly whether a magnet has a net moment or is an antiferromagnet in 4 of 7, gave moments to 7 of 18 that have no magnetic order, and made weak magnets' moments several times too large. Its competing phases and elements may have used any of our builds. Put on one zero, their energies agreed within 0.13 meV per atom in nine of ten, but about one magnetic run in fifty ended in another state."}, "notes": ["The moments are spins alone, and a site's is that within a sphere whose radius is about 0.4 of its atom's shortest bond.", "A label such as Ti1 counts that element's sites, in the structure's order.", "The values with spin–orbit coupling rest on a further run, with no atom moved and the spins started along c. All the others leave it out.", "r²SCAN can give a metal moments that are too large, or that the real one lacks, and can choose the wrong order."], "caution": "Some of these results are doubtful; see the notes after them.", "values": {"magnetic_order": "ferrimagnetic", "kind_of_order_is_decided_in_this_method": true, "net_moment_μB_per_formula_unit": 0.98, "magnetisation_T": 0.059, "site_moments_μB": {"Ti1": [0.39, -0.55], "Ti2": [0.84, -0.84], "Ti3": [0.68, -0.49], "Ti4": [0.66, 0.06]}, "spin_polarisation_at_fermi_level_percent": -8, "with_spin_orbit": {"sizes_of_spin_moments_μB": {"Ti": {"from": 0.06, "to": 0.84}}, "net_spin_moment_μB_per_formula_unit": 1.01}, "without_it_on_the_same_k_points": {"sizes_of_spin_moments_μB": {"Ti": {"from": 0.06, "to": 0.84}}, "net_spin_moment_μB_per_formula_unit": 1.01}, "list_of_orders": [{"order": "the ground state's order (spins opposed in all of the Ti1–Ti1 pairs at 2.69 Å, all of the Ti1–Ti2 pairs at 2.76 Å, all of the Ti2–Ti3 pairs at 2.79 Å, none at 2.83 Å, none of the Ti1–Ti4 pairs at 2.86 Å and all of the Ti3–Ti4 pairs at 2.99 Å)", "energy_meV_per_magnetic_atom": -14.6}, {"order": "spins opposed in all of the Ti1–Ti1 pairs at 2.69 Å, all of the Ti1–Ti2 pairs at 2.76 Å, all of the Ti2–Ti3 pairs at 2.79 Å, none at 2.83 Å, all of the Ti4–Ti4 pairs at 2.84 Å, none of the Ti1–Ti4 pairs at 2.86 Å and all of the Ti3–Ti4 pairs at 2.99 Å", "energy_meV_per_magnetic_atom": -8.2}, {"order": "spins opposed in none of the Ti1–Ti1 pairs at 2.69 Å, all of the Ti1–Ti2 pairs at 2.76 Å, all of the Ti2–Ti3 pairs at 2.79 Å and none at 2.83 Å (0.5 to 0.7 μB on only 3/4 of the Ti)", "energy_meV_per_magnetic_atom": -7.7}, {"order": "spins opposed in none of the Ti1–Ti1 pairs at 2.69 Å, all of the Ti1–Ti2 pairs at 2.76 Å, none of the Ti2–Ti3 pairs at 2.79 Å, none at 2.83 Å, none of the Ti4–Ti4 pairs at 2.84 Å, all of the Ti1–Ti4 pairs at 2.86 Å and none of the Ti3–Ti4 pairs at 2.99 Å", "energy_meV_per_magnetic_atom": 0}]}, "structure": {"cell": {"a": 15.746, "b": 4.713, "c": 5.187, "beta": 94.72}, "sites": [["Ti", "4i", 0.0862, 0, 0.5433], ["Ti", "4i", 0.1675, 0, 0.0996], ["Ti", "4i", 0.2659, 0, 0.6656], ["Ti", "4i", 0.4581, 0, 0.7456], ["Ge", "2a", 0, 0, 0], ["Sb", "4i", 0.3485, 0, 0.2104]], "relaxed_in": "r²SCAN", "starting_structure": "a calculated one from the Alexandria database"}, "ground_state": {"method": "r²SCAN", "program": "dft", "energy_above_hull_meV_per_atom": 85}, "notes_on_the_results": {"notes": ["By their coarse meshes of k-points, the list's energies can be several meV off.", "The polarisation is averaged over about 0.1 eV, and is negative since it favours the minority spin.", "Spins are opposed in all of the Ti1–Ti2 pairs at 2.72 Å and in none of the Ti2–Ti3 pairs at 2.81 Å.", "This is the lowest state found from 52 collinear starts. The list's distances and energies, per magnetic atom, are from rougher runs with fewer k-points, on the structure relaxed from parallel spins. With the two compared states relaxed and with the full k-points, this state lies 21 meV per magnetic atom below the state that parallel spins led to. Some spins of a parallel start turned over by themselves, so there is no relaxed parallel state to compare with. The list leaves out further states, from −7.2 up. The atoms that count as magnetic here are 3/4 of the Ti.", "In its magnetic order, a distortion shifts atoms by up to 0.01 Å, which is averaged out in the structure that is given."]}}